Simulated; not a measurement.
{"formula": "C30H26N4S4", "space_group": "P-1", "property": "band gap", "method": {"name": "HSE06, without phonons or spin–orbit coupling, but for the values that name the coupling", "program": "dft", "known_error": ""}, "notes": ["Coordinates of k are in the reciprocal axes of the conventional cell."], "caution": "The crystal's structure or ground state is in some doubt; see the notes after the results.", "structure": {"cell": {"a": 7.938, "b": 8.6, "c": 11.029, "alpha": 75.33, "beta": 67.75, "gamma": 64.78}, "sites": [["C", "2i", 0.0318, 0.494, 0.1622], ["C", "2i", 0.1245, 0.5939, 0.0639], ["C", "2i", 0.156, 0.1371, 0.6201], ["C", "2i", 0.1144, 0.3157, 0.1581], ["C", "2i", 0.1122, 0.9703, 0.8186], ["C", "2i", 0.1412, 0.7902, 0.4878], ["C", "2i", 0.283, 0.2464, 0.0576], ["C", "2i", 0.2913, 0.9481, 0.8263], ["C", "2i", 0.3373, 0.1265, 0.6196], ["C", "2i", 0.3228, 0.6357, 0.4937], ["C", "2i", 0.3659, 0.3593, 0.9637], ["C", "2i", 0.4059, 0.0285, 0.7236], ["C", "2i", 0.3689, 0.5579, 0.2733], ["C", "2i", 0.3906, 0.6028, 0.6008], ["C", "2i", 0.4341, 0.5303, 0.3907], ["H", "2i", 0.1015, 0.4459, 0.7615], ["H", "2i", 0.0652, 0.7333, 0.0641], ["H", "2i", 0.016, 0.9123, 0.8963], ["H", "2i", 0.0478, 0.2306, 0.2314], ["H", "2i", 0.103, 0.8734, 0.5614], ["H", "2i", 0.1603, 0.8653, 0.3908], ["H", "2i", 0.212, 0.5873, 0.3016], ["H", "2i", 0.3057, 0.6848, 0.6804], ["H", "2i", 0.4218, 0.1917, 0.5387], ["H", "2i", 0.3395, 0.8683, 0.909], ["H", "2i", 0.3493, 0.1082, 0.0508], ["H", "2i", 0.4475, 0.4452, 0.2183], ["H", "2i", 0.5476, 0.0145, 0.7245], ["N", "2i", 0.0459, 0.0607, 0.7172], ["N", "2i", 0.2886, 0.5297, 0.966], ["S", "2i", 0.0758, 0.2577, 0.4834], ["S", "2i", 0.4105, 0.7395, 0.1551]], "relaxed_in": "r²SCAN+rVV10", "starting_structure": "a measured one from the Crystallography Open Database"}, "values": {"band_gap_eV": 3.92, "gap_type": "indirect", "valence_top_at": "zone-boundary point k = (0.5, 0.5, 0.5)", "conduction_bottom_at": "zone-boundary point k = (0, 0.5, 0.5)", "least_direct_gap_eV": 4.03, "least_direct_gap_at": "zone-boundary point k = (0.5, 0, 0.5)", "band_gap_with_spin_orbit_eV": 3.92}, "ground_state": {"method": "r²SCAN+rVV10", "program": "dft", "energy_above_hull_meV_per_atom": 204, "band_gap_eV": 3.15, "magnetic_order": "none"}, "notes_on_the_results": {"notes": ["Spin–orbit coupling doesn't change the gap in r²SCAN on this structure, and so is taken not to change HSE06's.", "The remaining notes are on the crystal's structure and ground state.", "Its volume ends 8% smaller and its cell's a ends 6% shorter than in the measured structure from which it began. The calculation leaves out thermal and zero-point expansion."]}, "run_times": {"this_property": ["HSE06 single point with band energies (64 atoms, 12 k-points, bands at 7 k-points): 24 s on 32 vCPUs (Intel Xeon).", "r²SCAN single point, 2 runs (64 atoms): 11 s (18 k-points) and 52 s (75 k-points) on 16 vCPUs (Intel Xeon).", "r²SCAN single point with band energies, 4 runs (64 atoms, 18 k-points): from 12 s (bands at 15 k-points) to 31 s (bands at 30 k-points) on 16 vCPUs (Intel Xeon), summing to 96 s.", "r²SCAN+SOC single point with band energies (64 atoms, 18 k-points, with a search for the band edges over many further k-points): 39 s on 16 vCPUs (Intel Xeon).", "Together these used 66 vCPU-minutes.", "Of these, the runs added for a study of the band edges with spin–orbit coupling (methods run: r²SCAN, r²SCAN+SOC) used 53 vCPU-minutes.", "A calculation may also rest on runs that weren't added for it."]}}